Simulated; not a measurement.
{"formula": "Rb3AcSb2O6", "space_group": "P-3m1", "property": "effective masses", "method": {"name": "r²SCAN without spin–orbit coupling or phonons, as the bare bands' conductivity masses, averaged over each edge's carriers at 300 K", "program": "The DFT code and BoltzTraP2 26.3.1", "known_error": "In our tests against HSE06 with spin–orbit coupling, r²SCAN's mean masses were 8% off for the electrons of 12 semiconductors and 13% off for the holes of nine, which were mostly too light."}, "notes": ["A carrier's mass is the harmonic mean over directions.", "The distance to the next band is the least at one k-point, among the states within 0.1 eV of the edge.", "Spin–orbit coupling on its heavy atoms can change the masses markedly.", "The remaining notes are on the crystal's structure and ground state.", "The gap in r²SCAN is typically 20 to 30% too narrow, by our tests."], "structure": {"cell": {"a": 6.374, "c": 7.58}, "sites": [["Rb", "1a", 0, 0, 0], ["Rb", "2d", "1/3", "2/3", 0.3486], ["Ac", "1b", 0, 0, 0.5], ["Sb", "2d", "1/3", "2/3", 0.8195], ["O", "6i", 0.18, 0.82, 0.6954]], "relaxed_in": "r²SCAN", "starting_structure": "a calculated one from the Alexandria database"}, "values": {"electron_mass_mₑ": 0.99, "electron_masses_by_direction_mₑ": {"in the ab plane": 0.78, "along c": 2.2}, "electron_density_of_states_mass_mₑ": 1.6, "effective_density_of_conduction_states_at_300_K_per_cm3": 5e+19, "conduction_bottom_at": "K", "distance_to_the_next_conduction_band_eV": 0.87, "hole_mass_mₑ": 1.8, "hole_masses_by_direction_mₑ": {"in the ab plane": 1.9, "along c": 1.5}, "hole_density_of_states_mass_mₑ": 4.9, "effective_density_of_valence_states_at_300_K_per_cm3": 2.7e+20, "valence_top_at": "Γ", "distance_to_the_next_valence_band_eV": 0.29}, "ground_state": {"method": "r²SCAN", "program": "dft", "energy_above_hull_meV_per_atom": 0, "magnetic_order": "none"}, "run_times": {"this_property": ["r²SCAN single point with band energies (12 atoms, 36 k-points, bands at 31 k-points): 20 s on 4 vCPUs (Intel Xeon).", "r²SCAN single point with band energies, 4 runs (12 atoms, 36 k-points): from 10 s (bands at 211 k-points) to 35 s (bands at 320 k-points) on 16 vCPUs, summing to 92 s.", "BoltzTraP2, band interpolation and Boltzmann transport (12 atoms, 4 bands, 458 irreducible k-points): 5 s on 4 vCPUs (AMD EPYC).", "Together these used 26 vCPU-minutes."]}}